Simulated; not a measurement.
{"material": "amorphous SiO₂/largely crystalline HfO₂ with an oxide layer of Li", "family": "dipole layers between amorphous silica and largely crystalline hafnia", "design": {"dopant": "Li", "codopant": null, "share": 50}, "added_cations_1e14_per_cm2": {"Li": 7.26}, "method": "Learned potentials made this structure. NEP89 quenched the two films, and PET-MAD relaxed them, and then, with every mass set to 25 u, melted the middle of the stack at 5000 K, held it at 3200 K for 4.5 ps, cooled it to 1400 K in 9 ps and then to 100 K, and relaxed it. r²SCAN at 500 eV (PAW, Γ point, dipole correction) then relaxed it for up to 12 steps, towards 0.12 eV/Å. Atoms tagged 0 stayed where the potentials put them, and those tagged 2 moved as one body. The undoped stacks' and crystalline oxides' values were calculated beforehand in the DFT code, with the same PAW files. A threshold shift is the vacuum step of a blank, which is the same stack with a layer of HfO₂, less this stack's.", "check_against_measurements": "This method missed its check: for six elements, differences between mean shifts were 0.32 V off, where 0.25 was allowed and predicting no change gives 0.44. That supports a large change's direction, and not its size. The other quantities are unchecked. No measured shift was compared for Li.", "limits": "There is no silicon channel, gate metal or fixed charge, and the layer was put at the interface by hand. The potentials have no explicit long-range electrostatics. PET-MAD's energies favour large dipoles more than r²SCAN's do, so it probably exaggerates differences between layers. The slab's free faces can set its gap. The melt's height is fixed by an assumed volume for each oxide, which the added thickness mostly repeats.", "note": "This is one small glass. Its step scatters from glass to glass by 0.6 to 1.2 V, depending on the layer, so only the mean of many is a prediction. A state's shares are as the DFT code divides it among the atoms, and another division would give other shares.", "zero_of_the_shifts": "The blank only adds HfO₂ to HfO₂, which should shift nothing, yet its vacuum step lies 0.26 ± 0.05 V from that of the stack with no layer, for an unknown cause. So the zero of these shifts is unsure by about that much, and those from the blank were mostly more negative than the measured ones.", "threshold_shift_of_all_cells_V": {"mean": -0.852, "standard_error": 0.079, "cells": 126, "mean_from_the_stack_with_no_layer": -0.586}, "r2SCAN": {"vacuum_step_hafnia_less_silica_eV": -0.494, "slab_gap_eV": 4.182, "highest_filled_state_shares": {"O": 0.93, "Si": 0.06, "Hf": 0.0, "Li": 0.01}, "lowest_empty_state_shares": {"O": 0.65, "Si": 0.29, "Hf": 0.02, "Li": 0.04}, "threshold_shift_V": -1.509, "largest_force_left_eV_per_angstrom": 0.109, "dopants": {"Li": {"effective_coordination_number": 2.93, "oxygen_bond_angstrom": 1.948, "share_of_its_oxygens_on_Si": 0.84, "share_of_its_oxygens_on_Hf": 0.42}}, "Si_O_Si_bridges": 42, "oxygens_on_one_Si": 12, "O_O_bonds": 0}, "structure_from_the_learned_potentials": {"cell_angstrom": [10.5, 10.5, 28.0], "elements": "O O Si O Si Si Si O O O O Si O O O O O O O Si O Si O Si O Si Si O O Si O Si O O O O O Si O O Si O Si Si O O Si O O O O Si Si O O O Si O Si O O O O O O O O Si O Si Si O Hf O O Hf O Hf O O Hf O Hf O O O O O Hf Hf O O Hf O O O O Hf O O Hf O O O O O O O Hf Hf O O O O Hf O Hf O Hf Hf O O Hf Hf Hf O O Hf O O Hf O Hf O O O O Hf O Hf O O O O Li O Li Li Li Li O Li Li Li O O", "tags": "011100011011011010010101011011011011110001000101111110110001100010011101221111111222212112211211212112111122122121222221122211212222211122112121111111111111", "positions_angstrom": [[1.367, 3.552, 9.178], [10.296, 3.699, 11.429], [6.738, 5.118, 9.729], [3.427, 2.692, 13.761], [2.68, 0.043, 7.382], [1.785, 3.06, 7.681], [7.221, 2.867, 6.066], [6.911, 9.185, 17.264], [7.105, 8.496, 11.534], [1.906, 1.447, 7.614], [4.579, 8.07, 13.303], [3.384, 7.547, 12.275], [5.672, 4.278, 8.77], [9.411, 7.88, 14.499], [0.864, 2.918, 13.583], [3.459, 10.0, 8.728], [3.159, 10.23, 13.785], [0.466, 3.497, 6.756], [2.461, 7.602, 8.708], [1.723, 9.624, 13.333], [6.526, 1.433, 5.665], [9.885, 6.324, 14.847], [8.234, 2.994, 7.418], [7.607, 9.712, 10.741], [9.153, 5.465, 6.688], [2.089, 2.966, 14.658], [5.836, 1.029, 12.228], [6.089, 9.77, 6.899], [4.338, 1.255, 11.689], [4.625, 9.534, 14.043], [8.081, 5.749, 9.007], [0.178, 10.348, 10.653], [0.32, 1.394, 10.157], [5.876, 3.805, 6.279], [0.757, 9.783, 14.639], [1.097, 10.29, 12.001], [5.853, 6.081, 10.579], [0.894, 2.858, 10.567], [10.291, 7.312, 8.002], [7.688, 7.738, 7.477], [4.943, 3.433, 7.59], [6.866, 0.698, 11.042], [8.811, 6.591, 7.809], [9.366, 3.856, 6.536], [3.839, 0.305, 6.235], [3.682, 8.346, 10.868], [5.399, 0.698, 6.631], [2.284, 2.777, 11.354], [6.628, 5.1, 13.121], [4.701, 3.776, 11.678], [0.557, 6.463, 15.927], [10.118, 3.819, 13.079], [6.291, 3.915, 12.162], [5.242, 8.067, 8.689], [7.19, 3.837, 10.739], [8.877, 3.132, 13.803], [3.756, 8.474, 9.26], [8.5, 3.417, 5.147], [6.584, 8.789, 8.066], [1.975, 8.069, 12.98], [10.338, 5.425, 13.518], [1.533, 9.385, 7.086], [3.312, 3.668, 7.379], [7.314, 9.8, 9.115], [6.448, 2.401, 12.883], [0.505, 9.265, 9.479], [5.182, 1.82, 7.822], [9.823, 9.264, 15.24], [1.628, 1.784, 15.644], [3.634, 2.643, 12.162], [1.046, 8.33, 8.265], [9.154, 10.114, 11.06], [8.501, 9.605, 21.319], [5.003, 0.541, 22.846], [8.656, 6.832, 18.597], [1.716, 0.41, 17.171], [3.176, 5.999, 12.206], [4.974, 5.351, 17.672], [8.579, 9.368, 19.171], [5.02, 9.282, 19.092], [10.283, 2.741, 18.704], [10.248, 5.473, 21.037], [1.496, 4.354, 21.323], [3.251, 0.217, 21.034], [3.249, 5.464, 21.028], [8.766, 10.491, 15.224], [10.251, 0.222, 21.026], [6.73, 1.216, 17.113], [1.669, 5.2, 17.172], [6.751, 6.94, 22.419], [1.499, 0.539, 22.847], [4.963, 6.797, 19.077], [5.048, 10.46, 17.419], [1.496, 2.981, 22.797], [6.576, 6.546, 17.12], [1.588, 1.576, 18.795], [4.996, 2.983, 22.801], [8.328, 5.205, 17.434], [3.248, 2.939, 20.841], [8.487, 1.581, 18.957], [6.735, 2.615, 18.736], [8.498, 5.793, 22.853], [1.394, 9.352, 19.152], [10.193, 4.176, 17.249], [3.358, 6.507, 17.13], [1.521, 4.082, 19.105], [10.249, 8.196, 20.84], [6.75, 8.194, 20.836], [6.756, 7.88, 18.742], [10.25, 6.943, 22.425], [5.0, 5.791, 22.842], [3.078, 9.347, 17.263], [10.251, 2.946, 20.839], [8.463, 4.077, 19.186], [3.251, 6.938, 22.416], [3.25, 8.19, 20.832], [10.251, 1.689, 22.421], [6.752, 0.222, 21.029], [6.751, 1.687, 22.424], [3.367, 2.642, 18.755], [10.078, 9.088, 16.883], [8.501, 0.54, 22.847], [1.5, 9.604, 21.318], [3.25, 1.688, 22.425], [10.307, 8.103, 18.742], [5.06, 4.062, 19.247], [8.499, 8.235, 22.793], [3.145, 7.926, 18.649], [4.999, 8.232, 22.79], [8.502, 2.981, 22.795], [4.999, 4.35, 21.322], [6.751, 5.469, 21.031], [8.5, 4.356, 21.325], [2.068, 4.459, 15.233], [10.191, 1.238, 17.197], [1.325, 6.803, 18.585], [1.502, 8.233, 22.791], [5.001, 9.604, 21.318], [5.075, 1.493, 19.041], [8.431, 0.151, 17.478], [1.502, 5.792, 22.848], [3.538, 1.292, 17.148], [6.745, 2.942, 20.844], [8.586, 5.608, 15.469], [4.166, 5.355, 10.836], [6.678, 4.014, 17.205], [10.209, 1.891, 15.321], [1.976, 5.724, 13.701], [6.455, 6.918, 12.144], [6.434, 8.058, 15.805], [5.062, 9.429, 15.564], [7.354, 2.139, 9.741], [7.622, 4.401, 14.451], [7.956, 1.484, 13.984], [5.82, 10.437, 13.388], [3.43, 4.004, 17.309]]}, "structure_after_r2SCAN": {"cell_angstrom": [10.5, 10.5, 28.0], "elements": "O O Si O Si Si Si O O O O Si O O O O O O O Si O Si O Si O Si Si O O Si O Si O O O O O Si O O Si O Si Si O O Si O O O O Si Si O O O Si O Si O O O O O O O O Si O Si Si O Hf O O Hf O Hf O O Hf O Hf O O O O O Hf Hf O O Hf O O O O Hf O O Hf O O O O O O O Hf Hf O O O O Hf O Hf O Hf Hf O O Hf Hf Hf O O Hf O O Hf O Hf O O O O Hf O Hf O O O O Li O Li Li Li Li O Li Li Li O O", "tags": "011100011011011010010101011011011011110001000101111110110001100010011101221111111222212112211211212112111122122121222221122211212222211122112121111111111111", "positions_angstrom": [[1.367, 3.552, 9.178], [10.366, 3.643, 11.461], [6.743, 5.12, 9.725], [3.563, 2.67, 13.723], [2.68, 0.043, 7.382], [1.785, 3.06, 7.681], [7.221, 2.867, 6.066], [7.103, 9.194, 17.217], [7.137, 8.536, 11.533], [1.906, 1.447, 7.614], [4.709, 8.08, 13.251], [3.479, 7.552, 12.275], [5.672, 4.278, 8.77], [9.621, 7.899, 14.408], [0.997, 2.898, 13.592], [3.459, 10.0, 8.728], [3.306, 10.238, 13.74], [0.466, 3.497, 6.756], [2.461, 7.602, 8.708], [1.858, 9.628, 13.333], [6.526, 1.433, 5.665], [10.066, 6.346, 14.794], [8.234, 2.994, 7.418], [7.664, 9.735, 10.731], [9.153, 5.465, 6.688], [2.25, 2.974, 14.641], [5.964, 1.079, 12.204], [6.089, 9.77, 6.899], [4.476, 1.291, 11.628], [4.774, 9.539, 13.999], [8.081, 5.749, 9.007], [0.242, 10.331, 10.673], [0.414, 1.371, 10.177], [5.876, 3.805, 6.279], [0.917, 9.838, 14.645], [1.188, 10.246, 11.997], [5.883, 6.094, 10.584], [0.973, 2.839, 10.58], [10.291, 7.312, 8.002], [7.688, 7.738, 7.477], [4.943, 3.433, 7.59], [7.004, 0.757, 11.028], [8.811, 6.591, 7.809], [9.366, 3.856, 6.536], [3.839, 0.305, 6.235], [3.692, 8.369, 10.864], [5.399, 0.698, 6.631], [2.394, 2.798, 11.316], [6.758, 5.131, 13.118], [4.794, 3.818, 11.686], [0.757, 6.475, 15.856], [10.235, 3.791, 13.113], [6.378, 3.952, 12.168], [5.242, 8.067, 8.689], [7.248, 3.866, 10.729], [9.006, 3.123, 13.88], [3.756, 8.474, 9.26], [8.5, 3.417, 5.147], [6.584, 8.789, 8.066], [2.094, 8.061, 13.034], [10.485, 5.404, 13.485], [1.533, 9.385, 7.086], [3.312, 3.668, 7.379], [7.314, 9.8, 9.115], [6.548, 2.447, 12.886], [0.505, 9.265, 9.479], [5.182, 1.82, 7.822], [9.983, 9.268, 15.204], [1.822, 1.812, 15.648], [3.747, 2.654, 12.126], [1.046, 8.33, 8.265], [9.216, 10.111, 11.058], [8.719, 9.596, 21.256], [5.221, 0.532, 22.783], [8.866, 6.83, 18.552], [1.926, 0.408, 17.159], [3.269, 6.005, 12.201], [5.182, 5.362, 17.606], [8.785, 9.366, 19.118], [5.228, 9.279, 19.036], [10.49, 2.736, 18.643], [10.467, 5.464, 20.974], [1.715, 4.345, 21.26], [3.469, 0.208, 20.972], [3.468, 5.456, 20.965], [8.911, 10.479, 15.2], [10.469, 0.214, 20.964], [6.943, 1.231, 17.037], [1.874, 5.209, 17.122], [6.969, 6.932, 22.356], [1.717, 0.53, 22.784], [5.172, 6.791, 19.021], [5.255, 10.473, 17.375], [1.715, 2.973, 22.734], [6.786, 6.561, 17.071], [1.796, 1.589, 18.76], [5.214, 2.974, 22.738], [8.542, 5.212, 17.389], [3.467, 2.93, 20.778], [8.691, 1.584, 18.905], [6.945, 2.624, 18.667], [8.716, 5.784, 22.79], [1.596, 9.361, 19.078], [10.397, 4.176, 17.186], [3.564, 6.518, 17.072], [1.734, 4.089, 19.037], [10.468, 8.187, 20.777], [6.968, 8.185, 20.773], [6.964, 7.881, 18.687], [10.469, 6.934, 22.362], [5.218, 5.783, 22.779], [3.293, 9.347, 17.212], [10.469, 2.938, 20.776], [8.676, 4.077, 19.124], [3.469, 6.929, 22.353], [3.468, 8.182, 20.769], [10.47, 1.681, 22.358], [6.97, 0.213, 20.966], [6.969, 1.679, 22.362], [3.581, 2.65, 18.69], [10.224, 9.049, 16.831], [8.72, 0.531, 22.784], [1.718, 9.596, 21.255], [3.469, 1.679, 22.362], [10.511, 8.097, 18.694], [5.277, 4.06, 19.174], [8.718, 8.226, 22.73], [3.355, 7.926, 18.588], [5.218, 8.224, 22.727], [8.72, 2.972, 22.732], [5.218, 4.341, 21.259], [6.969, 5.46, 20.968], [8.719, 4.348, 21.262], [2.258, 4.478, 15.178], [10.398, 1.212, 17.155], [1.527, 6.807, 18.515], [1.721, 8.224, 22.728], [5.22, 9.595, 21.256], [5.297, 1.489, 18.974], [8.63, 0.15, 17.442], [1.72, 5.783, 22.786], [3.739, 1.291, 17.106], [6.963, 2.934, 20.781], [8.761, 5.66, 15.427], [4.206, 5.355, 10.816], [6.903, 4.024, 17.132], [10.405, 1.868, 15.267], [2.11, 5.754, 13.709], [6.54, 6.933, 12.138], [6.625, 8.072, 15.781], [5.241, 9.423, 15.509], [7.645, 2.193, 9.823], [7.748, 4.441, 14.466], [7.974, 1.515, 14.191], [5.944, 10.475, 13.35], [3.636, 4.011, 17.241]]}, "run_times": ["melt and quench of 2 cells with the learned potential PET-MAD, 64 runs (156 atoms): 1,979 to 5,468 s each on 4 vCPUs (AMD EPYC, Intel Xeon).", "r²SCAN relaxation, 126 runs (156 atoms): 79 to 797 s each on 16 vCPUs (AMD EPYC, Intel Xeon).", "HSE06 single point, 4 runs (156 atoms): 360 to 636 s each on 16 vCPUs (AMD EPYC, Intel Xeon)."]}